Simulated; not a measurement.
{"formula": "NiO", "space_group": "Fm-3m", "property": "surface energy and band edges", "of": {"face": "(2 1 0)", "termination": "NiO, with NiO at 0.94 Å beneath it as cut"}, "method": {"name": "r²SCAN+U (U = 2.4 eV on Ni) on a slab, with HSE06 for the band edges that are marked so", "program": "dft", "known_error": "Magnets with a gap are untested, and on ten faces of other crystals ionisation energies were on average 0.8 eV too low in r²SCAN and 0.4 eV off in HSE06, and up to 1.7 and 1.1 too low. No slab in those tests had a U."}, "notes": ["The slab was started in the crystal's magnetic order, and no other was tried at the face.", "The band edges are the crystal's own, and leave out the face's states in the gap.", "The moments are sizes, for each element's outermost atoms, however deep those lie. Each is within a sphere whose radius is about 0.4 of its atom's shortest bond, so a change in that bond at the face changes the value by that alone.", "The cut breaks 30.7 Ni–O (2.09 Å) bonds per nm², for the two new faces together.", "With a U, the d or f electrons at a face may have several states, and no other was sought.", "The slab is bare and stoichiometric. A learned potential (PET-OMat) chose its cut and starting positions, from which r²SCAN+U relaxed it, with its middle held. A reconstruction may have been missed.", "The remaining notes are on the crystal's structure and ground state.", "In our tests on oxides of divalent Mn or Ni, the gap in r²SCAN with a U was mostly too narrow, by up to 1.8 eV.", "r²SCAN+U can choose the wrong magnetic order, or give one to a crystal that really has none."], "caution": "The crystal's structure or ground state is in some doubt; see the notes after the results.", "values": {"surface_energy_J_per_m2": 1.73, "ionisation_energy_eV": 5.54, "electron_affinity_eV": 2.1, "ionisation_energy_hse06_eV": 5.98, "electron_affinity_hse06_eV": 1.51, "gap_at_face_eV": 2.49, "filled_surface_states_above_valence_top_eV": 0.19, "empty_surface_states_below_conduction_bottom_eV": 0.76, "tensile_surface_stress_averaged_over_directions_N_per_m": 2.0, "outer_atoms_move_out_from_slab_middle_A": {"O": -0.05, "Ni": -0.09}, "moment_within_spheres_of_topmost_atoms_μB": {"Ni": 1.59}, "their_moment_within_spheres_in_the_crystal_μB": {"Ni": 1.66}}, "measured": ["Measured on NiO (Fm-3m): electron affinity 1.8 eV.", "Measured on NiO (Fm-3m): ionisation energy 5.4 eV."], "structure": {"cell": {"a": 4.183}, "sites": [["Ni", "4a", 0, 0, 0], ["O", "4b", 0.5, 0.5, 0.5]], "relaxed_in": "r²SCAN+U (U = 2.4 eV on Ni)", "starting_structure": "a measured one from the Crystallography Open Database", "slab": {"atoms": 68, "thickness_A": 15.9, "surface_cell": {"a": 5.12, "b": 7.83, "gamma": 77.4}}}, "ground_state": {"method": "r²SCAN+U", "program": "dft", "energy_above_hull_meV_per_atom": 0, "magnetic_order": "antiferromagnetic"}, "notes_on_the_results": {"notes": ["The remaining notes are on the crystal's structure and ground state.", "The lowest calculated mixture of competing phases rests on the fitted energy of Ni, with which that metal's compounds are usually off by 0.1 eV for each of its atoms, and seldom by over 0.3. Alloys and other metal-rich compounds of Ni are left out in r²SCAN+U, and one of them might lower the mixture."]}, "run_times": {"this_property": ["The learned potential PET-OMat, first guess at the structure, which DFT may not use (4 atoms): 9 s on 4 vCPUs (AMD EPYC).", "The learned potential PET-OMat, screening and relaxations of candidate slabs, 3 runs (at most 96 atoms): from 16 s (1 face) to 35 s (7 faces) on 16 vCPUs, summing to 79 s.", "r²SCAN+U relaxation in a fixed cell, 6 runs (spin-polarised, cell with vacuum): from 47 s (28 atoms, 16 k-points, 4 steps) to 4.1 min (68 atoms, 12 k-points, 4 steps) on 16 vCPUs, summing to 13 min.", "r²SCAN+U single point, 7 runs (spin-polarised, cell with vacuum): from 48 s (28 atoms, 16 k-points) to 3.1 min (68 atoms, 12 k-points) on 16 vCPUs, summing to 11 min.", "r²SCAN+U single point, 5 runs (spin-polarised): from 8 s (4 atoms, 272 k-points) to 65 s (28 atoms, 9 k-points, cell with vacuum) on 4 vCPUs, summing to 2.5 min.", "r²SCAN+U single point with band energies, 3 runs (spin-polarised, cell with vacuum): from 98 s (36 atoms, 28 k-points, bands at 43 k-points) to 6.1 min (68 atoms, 12 k-points, bands at 29 k-points) on 16 vCPUs, summing to 10 min.", "r²SCAN+U single point with band energies (4 atoms, 196 k-points, bands at 1 k-point, spin-polarised): 3 s on 4 vCPUs (Intel Xeon).", "HSE06 single point with band energies (4 atoms, 196 k-points, bands at 4 k-points, spin-polarised): 20 s on 16 vCPUs (Intel Xeon).", "HSE06 single point, 3 runs (spin-polarised, cell with vacuum): from 7.7 min (24 atoms, 15 k-points) to 18 min (44 atoms, 6 k-points) on 16 vCPUs, summing to 34 min.", "Together these used 19 vCPU-hours.", "These runs were for 3 cuts of its faces together."]}}